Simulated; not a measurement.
{"material": "Imma BaAg₂(011) on P6₃/mmc Pt₂B(0001)", "family": "joints between two conductors", "design": {"substrate": "Pt2B", "film": "BaAg2", "fit": 1}, "method": "One abrupt interface between two stoichiometric slabs in vacuum, at 0 K, with the film strained to the substrate. Indices are on the axes of each space group's standard setting. Each crystal was relaxed beforehand in r²SCAN+rVV10 in VASP. The learned potential PET-MAD ranked its faces and endings, and with D3 chose the arrangement, and but for magnetic metals and some other magnets set the film's thinning and inner displacements and each slab's far face, which DFT holds as they are. r²SCAN+rVV10 in our DFT code (PAW, 480 eV, dipole correction) relaxed up to 6 Å on each side of the interface, and the same atoms of each slab alone, for up to three pairs of endings. The values are those of the pair with the highest work of separation less the cost of its two cuts, which is the potential's less what the bare slabs gain in DFT.", "check_against_measurements": {"summary": "The works were compared with published values for 30 pairs. The 6 pairs of solid elements, whose values rest on estimated surface energies, were 0.27 J/m² off (root mean square), but the 24 of a metal on a carbide, nitride or boride, mostly measured as liquid drops and then raised by 28% (the median by which the solid metals' calculated surface energies exceed their liquids' measured surface tensions), were 1.3 J/m² too high on average, and their differences hardly beat predicting none (1.15 against 1.26 J/m²). The work functions of 41 faces, nearly all of elements, were 0.31 eV off, and 0.11 eV too low on average. Works between other compounds, and the distance, are unchecked. About a fifth of the library was added after this comparison: most of its magnets, ordered alloys and semimetals, every crystal of over 24 atoms, and those with Pr, Nd or a noble gas.", "properties": {"work of separation": {"bar": "missed, with an error in a change of 1.18 J/m², against a bar of 0.45 and 1.44 for predicting no change", "least_change_taken_as_resolved": "1.45 J/m²"}, "contact potential": {"bar": "missed, with an error in a change of 0.41 eV, against a bar of 0.30 and 0.82 for predicting no change", "least_change_taken_as_resolved": "0.45 eV"}}}, "warnings": ["Nothing tests how far the two crystals would react in time, or whether this interface could be grown. Other faces, endings or oxygen contents can give very different values."], "caution": "Some of these results are doubtful; see the notes after them.", "substrate": {"formula": "Pt2B", "space_group": "P6_3/mmc", "lattice_lengths_A": [2.923, 2.923, 10.326], "face": "(0001)", "cells_in_the_ending": 1, "outer_planes_before_relaxing": "Pt, B at 1.4 Å, Pt at 2.8 Å", "on_the_relaxed_bare_face": "each element's outermost atom lies at a depth of 0.0 Å for Pt and 1.4 Å for B", "bare_work_function_eV": 5.41}, "film": {"formula": "BaAg2", "space_group": "Imma", "lattice_lengths_A": [4.95, 7.989, 8.359], "face": "(011)", "cells_in_the_ending": 1, "outer_planes_before_relaxing": "BaAg, Ag at 1.1 Å, Ag at 2.3 Å", "on_the_relaxed_bare_face": "each element's outermost atom lies at a depth of 0.0 Å for Ba and 0.4 Å for Ag", "note": "The lattice lengths are the unstrained crystal's, and the bare levels the strained film's.", "bare_work_function_eV": 2.35}, "fit": "2 cells of BaAg₂(011) on 8 of Pt₂B(0001), with [100] along [1-100], in 59.2 Å² and 96 atoms; the film is strained by +2.3% and +1.1% in the plane and −1.6% along its normal", "values": {"work_of_separation_J_per_m2": 2.37, "shortest_distance_across_A": 2.75, "contact_potential_eV": -3.06}, "standard_errors": {}, "definitions": {"work_of_separation_J_per_m2": "The energy to part the interface into two relaxed slabs, with the film still strained.", "shortest_distance_across_A": "The shortest distance between an atom of the substrate and one of the film.", "contact_potential_eV": "The film's work function less the substrate's, on the bare faces that join."}, "search": ["the learned potential PET-MAD, with D3's dispersion, relaxed 32 placings, and has a work of separation of 2.22 J/m² for this one", "Pt₂B ends, before relaxing and in one cell of its face, in Pt, B at 1.4 Å, Pt at 2.8 Å", "BaAg₂ ends, before relaxing and in one cell of its face, in BaAg, Ag at 1.1 Å, Ag at 2.3 Å"], "other_endings": [], "bonding": "shortest distance across 2.75 Å (Ag–Pt, the film's atom first); contacts within 1.17 times their covalent radii and 0.7 Å of both atoms' shortest: Ag–Pt 20.3 per nm² at 2.75–3.10 Å, Ba–Pt 6.8 per nm² at 3.14–3.21 Å", "structure": {"cell_A": [[0.0, 5.063, 0.0], [-11.693, 0.0, 0.0], [0.0, 0.0, 38.4]], "symbols": "Pt B Pt Pt B Pt Pt B Pt Pt B Pt Pt B Pt Pt B Pt Pt B Pt Pt B Pt Pt B Pt Pt B Pt Pt B Pt Pt B Pt Pt B Pt Pt B Pt Pt B Pt Pt B Pt Pt B Pt Pt B Pt Pt B Pt Pt B Pt Pt B Pt Pt B Pt Pt B Pt Pt B Pt Ba Ag Ag Ag Ag Ba Ba Ag Ag Ag Ag Ba Ba Ag Ag Ag Ag Ba Ba Ag Ag Ag Ag Ba", "substrate_atoms": 72, "positions_from_the_learned_potential_A": [[-8.77, 1.68, 6.82], [-7.3, 0.84, 8.16], [-8.77, 1.69, 9.62], [-7.31, 0.84, 11.99], [-8.77, 1.69, 13.38], [-7.31, 0.84, 14.76], [-8.77, 1.7, 17.12], [-7.3, 0.88, 18.52], [-8.75, 1.71, 19.9], [-10.23, 4.21, 6.82], [-8.76, 3.37, 8.16], [-10.23, 4.22, 9.62], [-8.77, 3.38, 11.99], [-10.23, 4.22, 13.38], [-8.77, 3.38, 14.76], [-10.23, 4.21, 17.11], [-8.75, 3.41, 18.53], [-10.25, 4.14, 19.91], [-5.84, 1.68, 6.82], [-4.38, 0.84, 8.16], [-5.84, 1.69, 9.62], [-4.38, 0.84, 11.99], [-5.85, 1.69, 13.38], [-4.38, 0.84, 14.76], [-5.84, 1.71, 17.15], [-4.38, 0.89, 18.53], [-5.81, 1.75, 19.97], [-7.31, 4.21, 6.82], [-5.84, 3.37, 8.16], [-7.3, 4.22, 9.62], [-5.85, 3.38, 11.99], [-7.31, 4.22, 13.38], [-5.85, 3.38, 14.76], [-7.29, 4.24, 17.14], [-5.82, 3.41, 18.54], [-7.31, 4.3, 19.93], [-2.92, 1.68, 6.82], [-1.46, 0.84, 8.16], [-2.92, 1.69, 9.62], [-1.46, 0.84, 11.99], [-2.92, 1.69, 13.38], [-1.46, 0.84, 14.76], [-2.9, 1.69, 17.12], [-1.43, 0.79, 18.54], [-2.9, 1.65, 19.9], [-4.38, 4.21, 6.82], [-2.92, 3.37, 8.16], [-4.38, 4.22, 9.62], [-2.92, 3.38, 11.99], [-4.38, 4.22, 13.38], [-2.92, 3.38, 14.76], [-4.37, 4.24, 17.12], [-2.96, 3.36, 18.55], [-4.4, 4.27, 19.92], [-11.69, 1.68, 6.82], [-10.23, 0.84, 8.16], [-11.69, 1.69, 9.62], [-10.23, 0.84, 11.99], [-0.0, 1.69, 13.38], [-10.23, 0.84, 14.76], [-11.68, 1.66, 17.15], [-10.2, 0.8, 18.56], [-11.67, 1.62, 19.96], [-1.46, 4.21, 6.82], [-11.69, 3.37, 8.16], [-1.46, 4.22, 9.62], [-0.0, 3.38, 11.99], [-1.46, 4.22, 13.38], [-0.0, 3.38, 14.76], [-1.46, 4.2, 17.15], [-11.69, 3.32, 18.53], [-1.47, 4.13, 19.93], [-6.86, 0.41, 31.58], [-3.34, 0.41, 31.17], [-4.42, 2.94, 30.55], [-6.99, 2.95, 29.28], [-8.04, 0.41, 28.32], [-4.56, 0.41, 28.2], [-7.22, 2.94, 25.59], [-3.82, 2.92, 26.02], [-4.83, 0.38, 24.84], [-6.23, 0.25, 22.4], [-7.36, 2.77, 22.19], [-3.88, 2.88, 22.71], [-1.01, 2.94, 31.58], [-9.19, 2.94, 31.17], [-10.26, 0.41, 30.55], [-1.14, 0.41, 29.28], [-2.19, 2.94, 28.32], [-10.4, 2.94, 28.2], [-1.38, 0.4, 25.59], [-9.67, 0.44, 26.02], [-10.68, 2.96, 24.84], [-0.38, 3.1, 22.39], [-1.51, 0.57, 22.19], [-9.73, 0.46, 22.7]], "relaxed_positions_A": [[-8.77, 1.68, 6.82], [-7.3, 0.84, 8.16], [-8.77, 1.69, 9.62], [-7.31, 0.84, 11.99], [-8.77, 1.69, 13.38], [-7.31, 0.84, 14.76], [-8.81, 1.73, 17.13], [-7.32, 0.92, 18.5], [-8.75, 1.78, 19.9], [-10.23, 4.21, 6.82], [-8.76, 3.37, 8.16], [-10.23, 4.22, 9.62], [-8.77, 3.38, 11.99], [-10.23, 4.22, 13.38], [-8.77, 3.38, 14.76], [-10.27, 4.21, 17.13], [-8.77, 3.45, 18.51], [-10.29, 4.13, 19.92], [-5.84, 1.68, 6.82], [-4.38, 0.84, 8.16], [-5.84, 1.69, 9.62], [-4.38, 0.84, 11.99], [-5.85, 1.69, 13.38], [-4.38, 0.84, 14.76], [-5.86, 1.75, 17.15], [-4.42, 0.91, 18.51], [-5.83, 1.79, 19.94], [-7.31, 4.21, 6.82], [-5.84, 3.37, 8.16], [-7.3, 4.22, 9.62], [-5.85, 3.38, 11.99], [-7.31, 4.22, 13.38], [-5.85, 3.38, 14.76], [-7.31, 4.28, 17.15], [-5.87, 3.44, 18.52], [-7.35, 4.35, 19.92], [-2.92, 1.68, 6.82], [-1.46, 0.84, 8.16], [-2.92, 1.69, 9.62], [-1.46, 0.84, 11.99], [-2.92, 1.69, 13.38], [-1.46, 0.84, 14.76], [-2.91, 1.68, 17.13], [-1.46, 0.78, 18.53], [-2.91, 1.58, 19.91], [-4.38, 4.21, 6.82], [-2.92, 3.37, 8.16], [-4.38, 4.22, 9.62], [-2.92, 3.38, 11.99], [-4.38, 4.22, 13.38], [-2.92, 3.38, 14.76], [-4.38, 4.26, 17.13], [-3.01, 3.34, 18.58], [-4.45, 4.3, 19.92], [-11.69, 1.68, 6.82], [-10.23, 0.84, 8.16], [-11.69, 1.69, 9.62], [-10.23, 0.84, 11.99], [0.0, 1.69, 13.38], [-10.23, 0.84, 14.76], [-11.7, 1.63, 17.16], [-10.19, 0.81, 18.58], [-11.69, 1.59, 19.94], [-1.46, 4.21, 6.82], [-11.69, 3.37, 8.16], [-1.46, 4.22, 9.62], [0.0, 3.38, 11.99], [-1.46, 4.22, 13.38], [0.0, 3.38, 14.76], [-1.49, 4.17, 17.16], [-11.72, 3.31, 18.52], [-1.5, 4.08, 19.92], [-6.85, 0.41, 31.57], [-3.33, 0.42, 31.17], [-4.4, 2.95, 30.54], [-6.97, 2.95, 29.27], [-8.03, 0.41, 28.32], [-4.54, 0.41, 28.19], [-7.18, 2.95, 25.61], [-3.78, 2.94, 26.0], [-4.78, 0.42, 24.81], [-6.11, 0.27, 22.32], [-7.27, 2.8, 22.18], [-3.76, 2.96, 22.68], [-1.0, 2.95, 31.57], [-9.17, 2.95, 31.17], [-10.25, 0.42, 30.54], [-1.13, 0.42, 29.27], [-2.18, 2.95, 28.32], [-10.39, 2.94, 28.19], [-1.33, 0.42, 25.6], [-9.63, 0.42, 26.0], [-10.62, 2.95, 24.81], [-0.26, 3.1, 22.33], [-1.43, 0.58, 22.19], [-9.6, 0.43, 22.68]], "largest_force_eV_per_A": 0.051}, "notes_on_the_results": {"warnings": ["The joined cell has rearranged, moving an atom of Ag in BaAg₂ by 1.7 Å, and another search could end elsewhere."]}, "run_times": ["structure search with the learned potential PET-MAD and D3 (96 atoms): 125 s on 16 vCPUs (Intel Xeon).", "r²SCAN+rVV10 relaxation of a slab in our DFT code, 2 runs (72 to 96 atoms): 189 to 382 s each on 16 vCPUs (Intel Xeon).", "r²SCAN+rVV10 single point of a slab in our DFT code, 2 runs (72 to 96 atoms): 181 to 451 s each on 16 vCPUs (Intel Xeon).", "r²SCAN+rVV10 relaxation of a slab in our DFT code (24 atoms): 155 s on 16 vCPUs (Intel Xeon).", "r²SCAN+rVV10 single point of a slab in our DFT code (24 atoms): 182 s on 16 vCPUs (Intel Xeon)."]}